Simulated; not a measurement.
{"formula": "Ag2WSe4", "space_group": "I-42m", "property": "band gap", "method": {"name": "HSE06, without phonons or spin–orbit coupling, but for the values that name the coupling", "program": "dft", "known_error": "In our tests on nine compounds of Cu with an early transition metal, HSE06 was usually too wide, by 0.3 eV on average, and in two such oxides of Ag it was within 0.25."}, "notes": ["The change that spin–orbit coupling makes to the gap is from HSE06 made self-consistent with it.", "Coordinates of k are in the reciprocal axes of the conventional cell."], "values": {"band_gap_eV": 1.69, "gap_type": "indirect", "valence_top_at": "zone-boundary point k = (0.5, 0.5, 0)", "conduction_bottom_at": "zone-boundary point k = (0, 0, 1)", "least_direct_gap_eV": 2.01, "least_direct_gap_at": "zone-boundary point k = (0.5, 0.5, 0)", "band_gap_with_spin_orbit_eV": 1.64, "least_direct_gap_with_spin_orbit_eV": 1.97}, "structure": {"cell": {"a": 5.991, "c": 10.372}, "sites": [["Ag", "4c", 0, 0.5, 0], ["W", "2a", 0, 0, 0], ["Se", "8i", 0.218, 0.218, 0.1437]], "relaxed_in": "r²SCAN+rVV10", "starting_structure": "a calculated one, made by putting other elements into a structure from the Materials Project or the Crystallography Open Database and relaxing it with the learned potential PET-OMat"}, "ground_state": {"method": "r²SCAN+rVV10", "program": "dft", "energy_above_hull_meV_per_atom": 94, "band_gap_eV": 1.17, "band_gap_with_spin_orbit_eV": 1.12, "magnetic_order": "none"}, "run_times": {"this_property": ["HSE06 single point with band energies, 2 runs (7 atoms): 14 s (3×3×3 k-mesh, bands at 2 k-points) and 30 s (75 k-points, bands at 6 k-points) on 16 vCPUs.", "HSE06+SOC single point with band energies (7 atoms, 3×3×3 k-mesh, bands at 2 k-points): 2.8 min on 16 vCPUs (AMD EPYC).", "Together these used 56 vCPU-minutes."]}}